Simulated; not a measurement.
{"formula": "Rb2Na2TeSe", "space_group": "P4mm", "property": "effective masses", "method": {"name": "r²SCAN+rVV10 without spin–orbit coupling or phonons, as the bare bands' conductivity masses, averaged over each edge's carriers at 300 K", "program": "The DFT code and BoltzTraP2 26.3.1", "known_error": "In our tests against HSE06 with spin–orbit coupling, r²SCAN's mean masses were 8% off for the electrons of 12 semiconductors and 13% off for the holes of nine, which were mostly too light."}, "notes": ["A carrier's mass is the harmonic mean over directions.", "The distance to the next band is the least at one k-point, among the states within 0.1 eV of the edge.", "Spin–orbit coupling on its heavy atoms can change the masses markedly.", "Spin–orbit coupling splits a degenerate valence top, and can make the holes' density-of-states mass lighter.", "The remaining notes are on the crystal's structure and ground state.", "The gap in r²SCAN+rVV10 is typically 20 to 30% too narrow, by our tests.", "With spin–orbit coupling a gap in r²SCAN+rVV10 is usually too narrow, so it needn't be nearer the real one than the gap without."], "values": {"electron_mass_mₑ": 0.26, "electron_masses_by_direction_mₑ": {"in the ab plane": 0.27, "along c": 0.25}, "electron_density_of_states_mass_mₑ": 0.26, "effective_density_of_conduction_states_at_300_K_per_cm3": 3.3e+18, "conduction_bottom_at": "Γ", "distance_to_the_next_conduction_band_eV": 1.11, "hole_mass_mₑ": 1.6, "hole_masses_by_direction_mₑ": {"in the ab plane": 1.1, "along c": 20}, "hole_density_of_states_mass_mₑ": 4.1, "effective_density_of_valence_states_at_300_K_per_cm3": 2.1e+20, "valence_top_at": "Z", "distance_to_the_next_valence_band_eV": 0.0}, "structure": {"cell": {"a": 4.987, "c": 8.071}, "sites": [["Rb", "1a", 0, 0, 0], ["Rb", "1b", 0.5, 0.5, 0.3035], ["Na", "2c", 0.5, 0, 0.6736], ["Te", "1a", 0, 0, 0.4481], ["Se", "1b", 0.5, 0.5, 0.8704]], "relaxed_in": "r²SCAN+rVV10", "starting_structure": "a calculated one from the Open Quantum Materials Database"}, "ground_state": {"method": "r²SCAN+rVV10", "program": "dft", "energy_above_hull_meV_per_atom": 11, "magnetic_order": "none"}, "notes_on_the_results": {"notes": ["Two bands meet at the valence top, to within 5 meV."]}, "run_times": {"this_property": ["r²SCAN+rVV10 single point with band energies, 2 runs (6 atoms, 75 k-points): 13 s (bands at 1 k-point) and 28 s (bands at 40 k-points) on 4 vCPUs (Intel Xeon).", "r²SCAN+rVV10 single point with band energies, 5 runs (6 atoms, 75 k-points): from 7 s (bands at 145 k-points) to 25 s (bands at 320 k-points) on 16 vCPUs (Intel Xeon), summing to 67 s.", "BoltzTraP2, band interpolation and Boltzmann transport (6 atoms, 6 bands, 545 irreducible k-points): 22 s on 4 vCPUs (AMD EPYC).", "Together these used 22 vCPU-minutes."]}}